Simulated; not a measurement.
{"formula": "CsRbAgF4", "space_group": "Cmcm", "property": "relaxed structure and formation energy", "method": {"name": "r²SCAN", "program": "dft", "known_error": "On oxides and halides in our tests, it missed measured formation enthalpies by 0.07 eV per atom and volumes by 1% on average. Its competing phases and elements may have used any of our builds. Put on one zero, their energies agreed within 0.13 meV per atom in nine of ten, but about one magnetic run in fifty ended in another state."}, "notes": ["A learned potential took the relaxation's first steps, and DFT finished it. No distortion of lower symmetry was looked for, except any that an order of spins or orbitals brings, so the crystal may be unstable against one.", "The hull is built from a list of measured and predicted phases of these elements, in the same method. Most of those were relaxed by a learned potential and then loosely by DFT, which in a few left the potential's cell as it was.", "In our tests the cohesive energies of 22 transition metals missed by 0.4 eV per atom on average, and a compound carries its elements' errors in proportion.", "A label such as F1 counts that element's sites, in the structure's order.", "The formation energy is relative to bcc Cs, bcc Rb, fcc Ag and F₂ molecules.", "Our list of phases has no other structure of this formula, so none was compared.", "Without a U, r²SCAN can turn an insulating oxide or halide with moments into a metal.", "r²SCAN can give a metal moments that are too large, or that the real one lacks, and can choose the wrong order."], "caution": "Some of these results are doubtful; see the notes after them.", "values": {"formation_energy_eV_per_atom": -2.297, "energy_above_hull_meV_per_atom": 13, "cohesive_energy_eV_per_atom": 3.41, "band_gap_eV": 0.0, "states_at_fermi_level_per_eV_per_atom": 0.09, "unenhanced_sommerfeld_coefficient_mJ_per_K2_per_mol_of_atoms": 0.22, "density_g_per_cm3": 4.78, "volume_Å3_per_atom": 19.98, "magnetic_order": "ferromagnetic", "kind_of_order_is_decided_in_this_method": false, "net_moment_μB_per_formula_unit": 1.0, "dimensions_of_bonding": 3, "is_polar": false, "nearest_neighbours_Å": {"Ag–F": 2.13, "Cs–F": 2.88, "Rb–F": 2.88}, "neighbours": {"Cs": "9 F (1 at 2.88, 4 at 3.04 and 4 at 3.16 Å)", "Rb": "9 F at 2.88 to 3.17 Å", "Ag": "6 F (1 at 2.13, 1 at 2.16 and 4 at 2.23 Å) [AgF₆ octahedron]", "F1": "1 Ag at 2.16 Å, 3 Rb (1 at 2.88 and 2 at 3.17 Å) and 2 Cs at 3.16 Å", "F2": "1 Ag at 2.13 Å, 3 Cs (1 at 2.88 and 2 at 3.16 Å) and 2 Rb at 3.16 Å", "F3": "2 Ag at 2.23 Å (180° apart), 2 Rb at 2.95 Å and 2 Cs at 3.04 Å"}, "shortest_distances_of_other_pairs_Å": {"Rb–Ag": 3.67, "Cs–Ag": 3.74, "Cs–Rb": 3.99}, "lowest_mixture_of_other_formulas": [{"formula": "Cs3Ag2F7", "space_group": "Ccce", "share_of_atoms": 0.571, "formation_energy_eV_per_atom": -2.225, "structure_is_by_analogy": true}, {"formula": "RbAgF3", "space_group": "I4/mcm", "share_of_atoms": 0.238, "formation_energy_eV_per_atom": -2.067, "structure_is_from": "the Materials Project"}, {"formula": "RbF", "space_group": "Fm-3m", "share_of_atoms": 0.191, "formation_energy_eV_per_atom": -2.87, "structure_is_from": "the Materials Project"}], "energy_above_that_mixture_meV_per_atom": 13}, "structure": {"cell": {"a": 6.307, "b": 14.043, "c": 6.315}, "sites": [["Cs", "4c", 0, 0.1029, 0.25], ["Rb", "4c", 0, 0.3872, 0.25], ["Ag", "4c", 0, 0.7458, 0.25], ["F", "4c", 0, 0.5922, 0.25], ["F", "4c", 0, 0.8976, 0.25], ["F", "8d", 0.25, 0.25, 0]], "relaxed_in": "r²SCAN", "before_relaxation": {"source": "a calculated one from the Alexandria database", "space_group": "Cmcm", "cell": {"a": 6.353, "b": 14.437, "c": 6.364}, "sites": [["Cs", "4c", 0, 0.1022, 0.25], ["Rb", "4c", 0, 0.3903, 0.25], ["Ag", "4c", 0, 0.7469, 0.25], ["F", "4c", 0, 0.5916, 0.25], ["F", "4c", 0, 0.9005, 0.25], ["F", "8d", 0.25, 0.25, 0]]}}, "notes_on_the_results": {"notes": ["The states at the Fermi level are averaged over about 0.1 eV. Its bands overlap so little that this average may be what gives it most of them, so they and the Sommerfeld coefficient are only rough.", "Through its 6 F, Ag shares corners with 4 Ag (Ag–F–Ag 180°). That count leaves out Cs and Rb.", "The magnetic order is undecided, since the lowest states are too close to rank with confidence.", "Any gap is under 0.05 eV, as the valence and conduction bands touch or nearly do."]}, "run_times": {"relaxation_and_ground_state": ["The learned potential PET-MAD, first guess at the structure, which DFT may not use (14 atoms): 22 s on 4 vCPUs (Intel Xeon).", "r²SCAN single point, 6 runs (14 atoms): from 14 s (72 k-points, light settings) to 58 s (72 k-points, spin-polarised, light settings) on 4 vCPUs (Intel Xeon), summing to 2.8 min.", "r²SCAN single point, 15 runs (spin-polarised): from 9 s (28 atoms, 36 k-points, light settings) to 4.5 min (56 atoms, 96 k-points) on 16 vCPUs, summing to 13 min.", "r²SCAN relaxation, 4 runs (spin-polarised): from 14 s (28 atoms, 36 k-points, 5 steps) to 91 s (56 atoms, 24 k-points, 5 steps) on 16 vCPUs, summing to 2.8 min.", "r²SCAN single point with band energies, 4 runs (14 atoms, 384 k-points, spin-polarised): from 14 s (bands at 8 k-points) to 45 s (bands at 28 k-points) on 16 vCPUs, summing to 2.4 min.", "Together these used 5.1 vCPU-hours."]}}